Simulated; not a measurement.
{"material": "perovskite CaTiO₃ with 1 Ga for Ti and 1 Ta for Ti in 8 formula units, in the lowest arrangement found, stress-free", "wanted": "its permittivity, soft modes and gap, as a capacitor's dielectric", "series": ["perovskite ATiO₃ with 1 Ga for Ti and 1 Ta for Ti in 8 formula units, in the lowest arrangement found, stress-free: A changes", "perovskite CaTiO₃ with 1 M for Ti and 1 Ta for Ti in 8 formula units, in the lowest arrangement found, stress-free: M changes", "perovskite CaTiO₃ with 1 Ga for Ti and 1 M for Ti in 8 formula units, in the lowest arrangement found, stress-free: M changes", "perovskite CaTiO₃ with 1 Ga for Ti in 8 formula units, made neutral, in the lowest arrangement found, stress-free: what makes it neutral changes"], "method": "Plane-wave PAW DFT in VASP 6.6.1 (a patched build, r10), at 0 K and without spin, in a neutral periodic cell, Ca₈Ti₆GaTaO₂₄. It has a cutoff of 600 eV, mostly the GW potentials, a correction for Pulay stress, and 8 k-points, moved a quarter of a step off Γ. The learned potential PET-MAD relaxed all 3 distinct arrangements of the added and missing atoms. It then searched for distortions from 40 shaken starts, and PBEsol relaxed its lowest 3 minima and went on from the lowest. As the cell repeats, its added Ta and Ga atoms form endless rows of sites under 4 Å apart. Each functional relaxed the atoms and the lattice itself, and went on downhill wherever a vibration at Γ was unstable, alone or with a strain, whose stiffness was taken from the learned potential. So only distortions with this cell's period were tried. Force constants are by central differences: along all 117 directions in PBEsol, and along the soft and polar ones (21 in r²SCAN+rVV10 and 25 in the LDA) in the others, with PBEsol's between the rest. Optical permittivities and Born charges are by perturbation theory, which VASP doesn't have for meta-GGAs. So each permittivity that is labelled r²SCAN+rVV10 has that functional's structure and forces, but PBEsol's optical part and Born charges on that structure. For fields of 1 MV/cm, the atoms are relaxed at fixed strain under the field's forces on their zero-field Born charges, with the symmetry that the field leaves. Gaps are on a finer mesh through Γ. A hybrid's is for the r²SCAN+rVV10 structure, as PBEsol's gap there plus the hybrid's change from it on a coarse mesh. The dielectric-dependent hybrid is PBE0 with its share of exact exchange set to 1 over PBEsol's mean optical permittivity there. In r²SCAN+rVV10 the force on an atom of Ga has a numerical ripple as it crosses the real-space grid. That was measured by sliding the whole crystal rigidly, at one k-point, and taken off the force constants, though some of it remains in the structure and in the values in a field. ", "definitions": "Permittivities are relative and at fixed strain, for one domain with classical ions at 0 K, and have no part from moving walls, hopping defects or carriers. a, b and c are the conventional axes of the ideal perovskite structure, as this cell deforms them. Where it shears them, values along a, b and c are along the three perpendicular directions that lie nearest to them. A mean is a third of the trace. A numerical range is for every force constant being 0.1 eV/Å² stiffer or softer, and a permittivity is given as over a value where a direction that carries a dipole is too flat to resolve. The permittivity between two fields is the change in electric displacement over the change in field, each applied to the relaxed cell. An axis's soft mode is the lowest transverse vibration that gives at least a tenth of the ions' permittivity along it, or else the one that gives most. Where several give about a tenth, a slight change in the forces can change which that is. A negative frequency is an imaginary one. A polar distortion is one that allows a polarisation which the ions on their ideal sites wouldn't, and may be only a dopant's off-centring. Shifts are from the nearest ideal sites, less the anions' mean shift. Their polarisation has no part from the electrons, and includes that of the atoms that move around a dopant or vacancy, which isn't ferroelectricity. Space groups hold within 0.012 Å, and coordinations are Hoppe's effective ones. A cell's framework is the bonds of the cations on Ti's sites, up to 1.3 times each one's mean length. The cell counts as its phase while it keeps most of the ideal framework's bonds, gains few others, and keeps roughly its shape, so it may be tilted, distorted, or rebuilt around a dopant.", "known_errors": ["Against measurements, where the first method is judged by marks that were set beforehand. In these checks alone, a cell with any polar distortion counts as having a 1/ε of 0, since none of the measured crystals is ferroelectric.", "1/ε of titanates and KTaO₃ at room temperature, in r²SCAN+rVV10, PBEsol and the LDA: 5 values are off by a mean 46%, 61% and 32%, or with signs −43%, −61% and −12% (mark 20%). That misses. Scored again afterwards, with each polar cell's own permittivity: 5 values are off by a mean 36%, 42% and 32%, or with signs −33%, −41% and −12%.", "1/ε of rutile, titanates and BaZrO₃ under 50 K, in r²SCAN+rVV10, PBEsol and the LDA: 6 values are off by a mean 32%, 49% and 31%, or with signs −27%, −49% and −2.7% (mark 20%). That misses.", "1/ε between undoped oxides or their axes, in r²SCAN+rVV10, PBEsol and the LDA: 20 changes are off by 23%, 24% and 26% of their mean size (mark 50%); the sign is right in 20, 20 and 20 of 20 (mark 80%). That passes. Scored again afterwards, with each polar cell's own permittivity: 20 changes are off by 24%, 26% and 26% of their mean size; the sign is right in 20, 19 and 20 of 20.", "1/ε with doping or alloying, in rutile, perovskites and MgO, where Al in rutile has only a sign, in r²SCAN+rVV10, PBEsol and the LDA: 7 changes are off by 132%, 122% and 136% of their mean size (mark 50%); the sign is right in 8, 5 and 7 of 10 (mark 80%). That misses. Scored again afterwards, with each polar cell's own permittivity: 7 changes are off by 62%, 72% and 63% of their mean size; the sign is right in 8, 6 and 7 of 10.", "Whether a crystal, alloy or strained film is ferroelectric when cold, in r²SCAN+rVV10, PBEsol and the LDA: it's right in 17, 15 and 17 of 19 (mark 80%). That passes.", "SrTiO₃'s permittivity between ±1 MV/cm at room temperature, from a fit that is probably extrapolated, and which of two directions in rutile a field lowers more, in r²SCAN+rVV10, PBEsol and the LDA: 1 value is off by 39%, 54% and 17%, or with signs 39%, 54% and 17% (mark 30%); the sign is right in 1, 1 and 1 of 1 (mark 100%). That misses.", "Undoped oxides' soft modes at room temperature, in r²SCAN+rVV10, PBEsol and the LDA: 11 values are off by a mean 17%, 27% and 15%, or with signs −14%, −27% and −9% (mark 15%). That misses.", "Undoped oxides' lattice constants at room temperature, in r²SCAN+rVV10, PBEsol and the LDA: 12 values are off by a mean 0.2%, 0.3% and 1.2%, or with signs −0.2%, −0.3% and −1.2% (mark 0.5%). That passes.", "Undoped oxides' optical permittivity, which for the first method is PBEsol's on its structure, in r²SCAN+rVV10, PBEsol and the LDA: 7 values are off by a mean 15%, 16% and 15%, or with signs 15%, 16% and 15% (mark 10%). That misses.", "Undoped oxides' gaps, mostly optical ones, in HSE06, the dielectric-dependent hybrid, r²SCAN+rVV10, PBEsol and the LDA: 18 values are off by a mean 8%, 6%, 29%, 42% and 40%, or with signs −2.6%, 3.0%, −29%, −42% and −40% (mark 10%); 11 changes are off by 38%, 20%, 38%, 48% and 43% of their mean size (mark 50%); the sign is right in 10, 11, 10, 9 and 10 of 11 (mark 80%). That passes.", "Undoped CaTiO₃'s permittivity in r²SCAN+rVV10 is about 290 to 590 along its axes, against a measured 170 at room temperature (quoted by Železný and others).", "A ferroelectric cell's permittivity is that of one frozen domain. So a dopant or strain that makes it more polar can lower it here, and yet raise it at room temperature, by bringing the Curie point nearer. No such permittivity has a check against measurements.", "A finer k-mesh moved a soft mode's force constant by up to 0.1 eV/Å² in rutile, anatase and SrTiO₃, which is about 3% of a permittivity of 100, and 30% of one of 1,000. Equivalent axes can differ by as much. Four cases were repeated whole on finer meshes, which moved their gaps by under 1%.", "In the first 63 repeats in Quantum ESPRESSO, with other potentials, PBEsol's 1/ε differed by a median 3%. Soft crystals differed more: KTaO₃'s permittivity was about 330 here and 2,500 there, and BaO's 109 and 75.", "A doped cell is one arrangement, and not an average over them. So the arrangement, and the cell's shape, can decide the sign of a change, and of a trend with the share.", "The learned potential slightly favours polar forms. Of the first 135 cells that were searched again from another seed, two ended lower, by 1 and 4 meV per formula unit. "], "doubts": ["Some of these results are doubtful; see the notes after them."], "static_permittivity_along_a_b_c": {"r²SCAN+rVV10": [112, 359, 88.6], "PBEsol": [216, 451, 105], "LDA": [171, 180, 158]}, "mean_static_permittivity": {"LDA": 169}, "principal_static_permittivities": {"r²SCAN+rVV10": [88.5, 112, 360], "PBEsol": [96.0, 215, 461], "LDA": [140, 162, 206]}, "optical_permittivity_along_a_b_c": {"PBEsol on the r²SCAN+rVV10 structure": [5.75, 5.82, 5.73], "PBEsol": [5.75, 5.81, 5.72], "LDA": [5.8, 5.86, 5.8]}, "along b (the most polarisable axis in PBEsol)": {"static_permittivity's_numerical_range": {"r²SCAN+rVV10": [302, 445], "PBEsol": [364, 600], "LDA": [165, 198]}, "permittivity_between_fields_of_±1_MV_per_cm": {"r²SCAN+rVV10": 149, "PBEsol": 162, "LDA": 121}, "polarisation_gained_in_each_field_uC_per_cm2": {"r²SCAN+rVV10": [11.61, 14.54], "PBEsol": [17.18, 11.24], "LDA": [10.31, 10.9]}, "energy_stored_in_each_field_J_per_cm3": {"r²SCAN+rVV10": [4.4, 4.81], "PBEsol": [3.18, 4.02], "LDA": [4.33, 4.34]}}, "soft_mode_along_a_b_c_per_cm": {"r²SCAN+rVV10": [90, 58, 121], "PBEsol": [49, 49, 112], "LDA": [58, 84, 58]}, "its_share_of_the_ions'_permittivity": {"r²SCAN+rVV10": [0.25, 0.75, 0.16], "PBEsol": [0.39, 0.5, 0.13], "LDA": [0.49, 0.41, 0.28]}, "the_cell's_lowest_and_highest_optical_vibration_per_cm": {"PBEsol": [49, 835]}, "gap_eV": {"r²SCAN+rVV10": 2.8, "PBEsol": 2.44, "LDA": 2.42, "HSE06": 3.98, "dielectric-dependent hybrid": 4.01}, "dielectric-dependent_hybrid's_share_of_exact_exchange": 0.173, "space_group": {"r²SCAN+rVV10": "P1, with a polar distortion", "PBEsol": "P1, with a polar distortion", "LDA": "P1, with a polar distortion"}, "a_b_c_A": {"r²SCAN+rVV10": [3.813, 3.824, 3.826], "PBEsol": [3.807, 3.822, 3.825], "LDA": [3.769, 3.785, 3.786]}, "angles_deg": {"r²SCAN+rVV10": [91.0, 90.0, 89.9], "PBEsol": [91.2, 90.0, 89.9], "LDA": [91.3, 90.0, 89.9]}, "volume_per_formula_unit_A3": {"r²SCAN+rVV10": 55.77, "PBEsol": 55.63, "LDA": 53.99}, "mean_polar_shift_of_Ti_along_a_b_c_A": {"r²SCAN+rVV10": [0.017, 0.007, 0.025], "PBEsol": [-0.015, -0.016, 0.025], "LDA": [0.004, 0.001, 0.012]}, "polarisation_of_the_ions'_shifts_by_formal_charges_uC_per_cm2": {"LDA": 1.4}, "mean_angle_at_the_anions_that_join_octahedra_deg": {"r²SCAN+rVV10": 153.7, "PBEsol": 153.1, "LDA": 152.4}, "what_explains_them_in_r²SCAN+rVV10": {"by_element": {"Ca": {"mean_bond_A": 2.461, "shortest_bond_A": 2.296, "coordination": 7.6, "largest_shift_A": 0.3, "mean_PBEsol_born_charge_along_a_b_c_e": [2.42, 2.47, 2.46]}, "Ti": {"mean_bond_A": 1.954, "shortest_bond_A": 1.887, "coordination": 5.9, "largest_shift_A": 0.08, "mean_PBEsol_born_charge_along_a_b_c_e": [6.58, 6.86, 6.5]}, "Ta": {"mean_bond_A": 1.971, "shortest_bond_A": 1.956, "coordination": 6.0, "largest_shift_A": 0.01, "mean_PBEsol_born_charge_along_a_b_c_e": [7.73, 6.37, 7.67]}, "Ga": {"mean_bond_A": 1.984, "shortest_bond_A": 1.973, "coordination": 6.0, "largest_shift_A": 0.01, "mean_PBEsol_born_charge_along_a_b_c_e": [4.23, 4.02, 4.26]}, "O": {"largest_shift_A": 0.5, "mean_PBEsol_born_charge_along_a_b_c_e": [-2.95, -2.97, -2.94]}}, "framework's_bonds": {"ideal": 48, "lost": 0, "new": 0}, "valence_edge": {"over_the_mean_potential_at_the_oxygen_cores_eV": 121.97, "elements'_shares": {"O": 0.94}}, "conduction_edge": {"over_the_mean_potential_at_the_oxygen_cores_eV": 124.77, "elements'_shares": {"Ti": 0.95}}}, "changes": {"from": "perovskite CaTiO₃, stress-free", "1000 over the mean static permittivity": {"PBEsol": 3.7, "LDA": 0.7, "methods_agree_on_the_sign": "yes", "note": "In PBEsol this change is only an estimate, since a direction in the cell that it's compared with is too flat to resolve. With a force constant of 0.02 eV/Å² there, 1000 over that cell's permittivity is 0.2, but it could be from 0 to 0.9."}, "the permittivity between fields of ±1 MV/cm along the most polarisable axis": {"r²SCAN+rVV10": -42.0, "PBEsol": -46.0, "LDA": -28.0, "methods_agree_on_the_sign": "yes"}, "the gap, in eV": {"r²SCAN+rVV10": -0.04, "PBEsol": 0.01, "LDA": 0.0, "HSE06": 0.01, "dielectric-dependent hybrid": 0.15, "methods_agree_on_the_sign": "no"}}, "r²SCAN+rVV10_structure": {"cell_A": [[7.625, 0.003, 0.002], [0.003, 7.647, -0.07], [0.002, -0.07, 7.652]], "fractional_positions": {"Ca": "0.0001 0.9677 0.0174; 0.9991 0.9725 0.5266; 0.9992 0.4912 0.0309; 0.9948 0.4838 0.5154; 0.5042 0.0174 0.9858; 0.5021 0.0082 0.4703; 0.5006 0.5280 0.9752; 0.5004 0.5322 0.4823", "Ti": "0.2543 0.2525 0.2513; 0.2505 0.7521 0.2498; 0.7566 0.2470 0.2559; 0.7489 0.2525 0.7568; 0.7504 0.7495 0.2503; 0.7500 0.7510 0.7507", "Ta": "0.2502 0.2500 0.7495", "Ga": "0.2499 0.7497 0.7501", "O": "0.2966 0.2938 0.0009; 0.9990 0.2223 0.1940; 0.2889 0.0013 0.2078; 0.2016 0.2061 0.4981; 0.9985 0.3058 0.7829; 0.2047 0.0029 0.7944; 0.2139 0.7068 0.0032; 0.9985 0.7942 0.2766; 0.2092 0.4977 0.2918; 0.2864 0.7925 0.4968; 0.9967 0.7189 0.7064; 0.2948 0.4970 0.7049; 0.7029 0.2898 0.9970; 0.4978 0.2771 0.3032; 0.7105 0.9997 0.2097; 0.7958 0.2094 0.4972; 0.5006 0.1941 0.7150; 0.7925 0.0024 0.7903; 0.7859 0.7096 0.0003; 0.5009 0.7056 0.2236; 0.7883 0.4996 0.2879; 0.7142 0.7897 0.4986; 0.5032 0.7812 0.7938; 0.7074 0.4971 0.7071"}}, "notes_on_the_results": {"doubts": ["In PBEsol a vibration that carries a dipole is so soft that the static permittivity along b (the most polarisable axis in PBEsol) is uncertain by more than 20%.", "The functionals differ more than twofold on the static permittivity along b (the most polarisable axis in PBEsol).", "In PBEsol a field of 1 MV/cm seems to switch the cell to another polarisation or form, which may even lie slightly lower, so the permittivity between the fields includes that jump, and may not be reversible.", "In r²SCAN+rVV10, PBEsol and the LDA the cell is polar, so its permittivity may be a frozen ferroelectric's, and far from that at room temperature."]}, "run_times": ["a search with the learned potential PET-MAD (40 atoms): 281 s on 16 vCPUs (AMD EPYC).", "PBEsol relaxation in VASP, 4 runs (40 atoms): 279 to 964 s each on 32 vCPUs (AMD EPYC, Intel Xeon).", "PBEsol forces on displaced atoms in VASP, 13 runs (40 atoms): 1,199 to 2,631 s each on 32 vCPUs (AMD EPYC, Intel Xeon).", "r²SCAN+rVV10 relaxation in VASP, 3 runs (40 atoms): 1,042 to 2,020 s each on 32 vCPUs (AMD EPYC).", "PBEsol permittivity and Born charges by perturbation theory in VASP, 2 runs (40 atoms): 1,785 to 3,494 s each on 32 vCPUs (AMD EPYC, Intel Xeon).", "r²SCAN+rVV10 forces on displaced atoms in VASP, 9 runs (40 atoms): 792 to 1,912 s each on 32 vCPUs (AMD EPYC, Intel Xeon).", "r²SCAN+rVV10 forces on a crystal that slides across the grid in VASP, 2 runs (40 atoms): 634 to 2,079 s each on 16 vCPUs (Intel Xeon).", "r²SCAN+rVV10 relaxation under constant forces in VASP, 5 runs (40 atoms): 778 to 1,456 s each on 32 vCPUs (AMD EPYC, Intel Xeon).", "r²SCAN+rVV10 levels on a fine mesh in VASP (40 atoms): 666 s on 32 vCPUs (Intel Xeon).", "PBEsol relaxation under constant forces in VASP, 4 runs (40 atoms): 468 to 1,225 s each on 32 vCPUs (AMD EPYC, Intel Xeon).", "PBEsol levels on a fine mesh in VASP, 2 runs (40 atoms): 302 to 475 s each on 32 vCPUs (AMD EPYC, Intel Xeon).", "LDA relaxation in VASP (40 atoms): 635 s on 32 vCPUs (Intel Xeon).", "LDA forces on displaced atoms in VASP, 3 runs (40 atoms): 929 to 1,502 s each on 32 vCPUs (AMD EPYC, Intel Xeon).", "LDA permittivity and Born charges by perturbation theory in VASP (40 atoms): 1,173 s on 32 vCPUs (Intel Xeon).", "LDA relaxation under constant forces in VASP, 2 runs (40 atoms): 977 to 1,009 s each on 32 vCPUs (AMD EPYC).", "LDA levels on a fine mesh in VASP (40 atoms): 543 s on 32 vCPUs (AMD EPYC).", "HSE06 single point in VASP (40 atoms): 2,710 s on 32 vCPUs (AMD EPYC).", "dielectric-dependent hybrid single point in VASP (40 atoms): 1,242 s on 32 vCPUs (Intel Xeon)."]}